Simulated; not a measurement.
{"formula": "Ti5WAl4", "space_group": "P4/mmm", "property": "electric field gradients and quadrupole couplings", "method": {"name": "r²SCAN", "program": "dft", "known_error": "In our tests on 74 crystals, none a known magnet or with a U, 83 quadrupole couplings lay typically 10% from the measured ones, but small ones can be far off, and in four salts with nearly degenerate d orbitals Fe's Mössbauer splittings were mostly 1.6 to 3 times too large."}, "notes": ["The gradients are for atoms at rest. Vzz is the tensor's principal value of largest size. A coupling is the size of eQVzz/h, for the isotope's tabulated quadrupole moment Q (Stone, IAEA, INDC(NDS)-0833, 2021). A site's number counts its element's sites in the structure's order.", "Spin–orbit coupling is left out, which can move the gradients at and beside W. In our tests it moved some heavy elements' by next to nothing, and Bi's in Bi₂Se₃ by over half.", "We haven't compared a gradient at W with measurement, so the known error doesn't cover it.", "The gradients are those of the magnetic state, whose order, uneven filling of the orbitals or slight distortion can give a site a gradient or an asymmetry that the structure's symmetry forbids. Where it makes a site's atoms differ, the largest is given. An NQR line leaves out the hyperfine field of that order, which would split it.", "The remaining notes are on the crystal's structure and ground state.", "r²SCAN can give a metal moments that are too large, or that the real one lacks, and can choose the wrong order."], "caution": "Some of these results are doubtful; see the notes after them.", "values": {"sites": {"Ti1": {"Vzz_1e21_V_per_m2": -1.3, "asymmetry": 0.0, "isotope": "49Ti", "quadrupole_coupling_size_MHz": 7.74, "highest_NQR_line_MHz": 1.66}, "Ti2": {"Vzz_1e21_V_per_m2": -1.48, "asymmetry": 0.0, "isotope": "49Ti", "quadrupole_coupling_size_MHz": 8.85, "highest_NQR_line_MHz": 1.9}, "Ti3": {"Vzz_1e21_V_per_m2": 0.94, "asymmetry": 0.0, "isotope": "49Ti", "quadrupole_coupling_size_MHz": 5.64, "highest_NQR_line_MHz": 1.21}, "W": {"Vzz_1e21_V_per_m2": 4.52, "asymmetry": 0.0}, "Al1": {"Vzz_1e21_V_per_m2": 0.24, "asymmetry": 0.0, "Vzz_axis": "along c (towards a neighbouring Al)", "isotope": "27Al", "quadrupole_coupling_size_MHz": 0.854, "highest_NQR_line_MHz": 0.256}, "Al2": {"Vzz_1e21_V_per_m2": -0.95, "asymmetry": 0.0, "Vzz_axis": "along c (along its bonds to Al and W)", "isotope": "27Al", "quadrupole_coupling_size_MHz": 3.38, "highest_NQR_line_MHz": 1.01}}}, "structure": {"cell": {"a": 3.287, "c": 14.894}, "sites": [["Ti", "1a", 0, 0, 0], ["Ti", "2g", 0, 0, 0.198], ["Ti", "2g", 0, 0, 0.4031], ["W", "1d", 0.5, 0.5, 0.5], ["Al", "2h", 0.5, 0.5, 0.0978], ["Al", "2h", 0.5, 0.5, 0.3014]], "relaxed_in": "r²SCAN", "starting_structure": "a calculated one from the Alexandria database"}, "ground_state": {"method": "r²SCAN", "program": "dft", "energy_above_hull_meV_per_atom": 67, "magnetic_order": "antiferromagnetic", "kind_of_order_is_decided_in_this_method": false}, "notes_on_the_results": {"notes": ["By Löwdin's projections, Al1's p orbital along the axis of Vzz holds 0.80 electrons, and the two across it 0.84 each on average; Al2's p orbital along the axis of Vzz holds 0.90 electrons, and the two across it 0.84 each on average. These counts move charge from anions to cations, so they compare only between sites with like neighbours, and to about 0.03 electron. In our tests an imbalance of under 0.2 electron followed the gradient poorly.", "At Ti1, Ti2, Ti3 and W, a coarser mesh of k-points may change the gradient by up to a quarter, or by 0.04 × 10²¹ V/m² where it is small.", "The remaining notes are on the crystal's structure and ground state.", "The magnetic order is undecided, since the lowest states are too close to rank with confidence."]}, "run_times": {"this_property": ["r²SCAN single point with electric field gradients, 2 runs (20 atoms, spin-polarised): 50 s (288 k-points) and 98 s (784 k-points) on 16 vCPUs (AMD EPYC).", "r²SCAN single point (20 atoms, 288 k-points, spin-polarised): 60 s on 16 vCPUs (AMD EPYC).", "Together these used 55 vCPU-minutes."]}}